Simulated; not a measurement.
{"series": "Ions by the loss of X from Si(NMe2)X, in the gas", "what_changes": "the ligand X", "about": "These values are gathered from the members' own records, and the series may have further members that aren't given here. A pair of members is compared in the methods that have both. The methods disagree on it if two put it in opposite orders, each by more than any stated margin, and it's otherwise too close to tell if one is within that margin. Signs are counted likewise. A percentage is null where the mean size is within the margin. Agreement between methods doesn't show that they're right.", "quantities": [{"quantity": "the threshold at 0 K of dissociative attachment, with the electron on what is lost, in eV", "methods_and_checks": ["A threshold is the least energy that an electron has to bring for the parts at rest, with no barrier or resonance calculated, and a negative one means that the step gives out energy. Single points in PySCF, in a triple-zeta basis with diffuse functions (quadruple zeta for CCSD(T)), on ωB97X-D3(BJ) structures, with a shared spin–orbit shift and, unless the value is vertical, zero-point energy. A member may never have been made. Each ion has the lowest form that any start reached. Other isomers weren't searched for, and may lie lower. Thresholds of attachment aren't checked against measurements."], "members": [{"member": "e⁻ + SiH(NMe2) → Si(NMe2) + H⁻ (X = H)", "ωB97M-V": 2.5, "PBE0-D3(BJ)": 2.46, "r²SCAN-D4": 2.39, "B2GP-PLYP-D3(BJ)": 2.61, "CCSD(T)": 2.5}, {"member": "e⁻ + SiEt(NMe2) → Si(NMe2) + C2H5⁻ (X = Et)", "ωB97M-V": 3.18, "PBE0-D3(BJ)": 3.14, "r²SCAN-D4": 3.02, "B2GP-PLYP-D3(BJ)": 3.13, "CCSD(T)": 3.11}, {"member": "e⁻ + SiF(NMe2) → Si(NMe2) + F⁻ (X = F)", "ωB97M-V": 3.07, "PBE0-D3(BJ)": 2.89, "r²SCAN-D4": 2.93, "B2GP-PLYP-D3(BJ)": 2.92, "CCSD(T)": 2.98}, {"member": "e⁻ + SiCl(NMe2) → Si(NMe2) + Cl⁻ (X = Cl)", "ωB97M-V": 1.02, "PBE0-D3(BJ)": 0.93, "r²SCAN-D4": 0.89, "B2GP-PLYP-D3(BJ)": 0.94, "CCSD(T)": 0.95}, {"member": "e⁻ + SiBr(NMe2) → Si(NMe2) + Br⁻ (X = Br)", "ωB97M-V": 0.6, "PBE0-D3(BJ)": 0.53, "r²SCAN-D4": 0.47, "B2GP-PLYP-D3(BJ)": 0.54, "CCSD(T)": 0.5}, {"member": "e⁻ + SiI(NMe2) → Si(NMe2) + I⁻ (X = I)", "ωB97M-V": 0.09, "PBE0-D3(BJ)": 0.07, "r²SCAN-D4": -0.01, "B2GP-PLYP-D3(BJ)": 0.1, "CCSD(T)": 0.01}, {"member": "e⁻ + Si(NH2)(NMe2) → Si(NMe2) + NH2⁻ (X = NH2, amido)", "ωB97M-V": 3.61, "PBE0-D3(BJ)": 3.52, "r²SCAN-D4": 3.44, "B2GP-PLYP-D3(BJ)": 3.5, "CCSD(T)": 3.46}, {"member": "e⁻ + Si(NMe2)2 → Si(NMe2) + NMe2⁻ (X = NMe2, dimethylamido)", "ωB97M-V": 3.13, "PBE0-D3(BJ)": 2.98, "r²SCAN-D4": 2.86, "B2GP-PLYP-D3(BJ)": 3.06, "CCSD(T)": 3.07}, {"member": "e⁻ + Si(NMe2)(OH) → Si(NMe2) + OH⁻ (X = OH, hydroxo)", "ωB97M-V": 3.5, "PBE0-D3(BJ)": 3.37, "r²SCAN-D4": 3.35, "B2GP-PLYP-D3(BJ)": 3.36, "CCSD(T)": 3.36}, {"member": "e⁻ + Si(NMe2)(OMe) → Si(NMe2) + OCH3⁻ (X = OMe, methoxo)", "ωB97M-V": 3.14, "PBE0-D3(BJ)": 2.95, "r²SCAN-D4": 2.91, "B2GP-PLYP-D3(BJ)": 3.06, "CCSD(T)": 3.07}, {"member": "e⁻ + Si(NMe2)(OEt) → Si(NMe2) + OEt⁻ (X = OEt, ethoxo)", "ωB97M-V": 3.04, "PBE0-D3(BJ)": 2.85, "r²SCAN-D4": 2.79, "B2GP-PLYP-D3(BJ)": 2.95, "CCSD(T)": 2.96}], "agreement": {"margin": 0.05, "all methods": {"on_each_member's_sign": {"agree": 10, "disagree": 0, "too_close_to_tell": 1}, "on_each_pair's_order": {"agree": 49, "disagree": 1, "too_close_to_tell": 5}}, "PBE0-D3(BJ) against ωB97M-V": {"on_each_member's_sign": {"agree": 11, "disagree": 0}, "on_each_pair's_order": {"agree": 51, "disagree": 0, "too_close_to_tell": 4}, "mean_difference": -0.108, "mean_absolute_difference_as_percent_of_the_mean_size": 4.4, "mean_absolute_difference_in_changes_between_members_as_percent_of_their_mean_size": 5.6}, "r²SCAN-D4 against ωB97M-V": {"on_each_member's_sign": {"agree": 10, "disagree": 0, "too_close_to_tell": 1}, "on_each_pair's_order": {"agree": 49, "disagree": 1, "too_close_to_tell": 5}, "mean_difference": -0.167, "mean_absolute_difference_as_percent_of_the_mean_size": 6.8, "mean_absolute_difference_in_changes_between_members_as_percent_of_their_mean_size": 4.9}, "B2GP-PLYP-D3(BJ) against ωB97M-V": {"on_each_member's_sign": {"agree": 11, "disagree": 0}, "on_each_pair's_order": {"agree": 51, "disagree": 0, "too_close_to_tell": 4}, "mean_difference": -0.0645, "mean_absolute_difference_as_percent_of_the_mean_size": 3.5, "mean_absolute_difference_in_changes_between_members_as_percent_of_their_mean_size": 5.8}, "CCSD(T) against ωB97M-V": {"on_each_member's_sign": {"agree": 10, "disagree": 0, "too_close_to_tell": 1}, "on_each_pair's_order": {"agree": 51, "disagree": 0, "too_close_to_tell": 4}, "mean_difference": -0.0827, "mean_absolute_difference_as_percent_of_the_mean_size": 3.4, "mean_absolute_difference_in_changes_between_members_as_percent_of_their_mean_size": 3.3}}}, {"quantity": "the threshold at 0 K of dissociative ionisation, in eV", "methods_and_checks": ["A threshold is the least energy that an electron has to bring for the parts at rest, with no barrier or resonance calculated, and a negative one means that the step gives out energy. Single points in PySCF, in a triple-zeta basis with diffuse functions (quadruple zeta for CCSD(T)), on ωB97X-D3(BJ) structures, with a shared spin–orbit shift and, unless the value is vertical, zero-point energy. A member may never have been made. Each ion has the lowest form that any start reached. Other isomers weren't searched for, and may lie lower. The check that follows covers only the members that are marked as within it. On 16 measured thresholds of dissociative ionisation (of halomethanes, three hydrides and three carbonyls), ωB97M-V is off by a mean of 0.25 eV (2.1%), which passes the limit of 3% that was set beforehand, as do its trends."], "members": [{"member": "e⁻ + SiH(NMe2) → Si(NMe2)⁺ + H + 2 e⁻ (X = H)", "ωB97M-V": 9.49, "PBE0-D3(BJ)": 9.58, "r²SCAN-D4": 9.65, "B2GP-PLYP-D3(BJ)": 9.47, "CCSD(T)": 9.62}, {"member": "e⁻ + SiEt(NMe2) → Si(NMe2)⁺ + C2H5 + 2 e⁻ (X = Et)", "ωB97M-V": 9.17, "PBE0-D3(BJ)": 9.28, "r²SCAN-D4": 9.17, "B2GP-PLYP-D3(BJ)": 9.14, "CCSD(T)": 9.29}, {"member": "e⁻ + SiF(NMe2) → Si(NMe2)⁺ + F + 2 e⁻ (X = F)", "ωB97M-V": 12.64, "PBE0-D3(BJ)": 12.65, "r²SCAN-D4": 12.8, "B2GP-PLYP-D3(BJ)": 12.62, "CCSD(T)": 12.73}, {"member": "e⁻ + SiCl(NMe2) → Si(NMe2)⁺ + Cl + 2 e⁻ (X = Cl)", "ωB97M-V": 10.84, "PBE0-D3(BJ)": 10.99, "r²SCAN-D4": 11.04, "B2GP-PLYP-D3(BJ)": 10.8, "CCSD(T)": 10.87}, {"member": "e⁻ + SiBr(NMe2) → Si(NMe2)⁺ + Br + 2 e⁻ (X = Br)", "ωB97M-V": 10.06, "PBE0-D3(BJ)": 10.32, "r²SCAN-D4": 10.38, "B2GP-PLYP-D3(BJ)": 10.12, "CCSD(T)": 10.16}, {"member": "e⁻ + SiI(NMe2) → Si(NMe2)⁺ + I + 2 e⁻ (X = I)", "ωB97M-V": 9.25, "PBE0-D3(BJ)": 9.57, "r²SCAN-D4": 9.58, "B2GP-PLYP-D3(BJ)": 9.36, "CCSD(T)": 9.35}, {"member": "e⁻ + Si(NH2)(NMe2) → Si(NMe2)⁺ + NH2 + 2 e⁻ (X = NH2, amido)", "ωB97M-V": 10.51, "PBE0-D3(BJ)": 10.6, "r²SCAN-D4": 10.56, "B2GP-PLYP-D3(BJ)": 10.49, "CCSD(T)": 10.59}, {"member": "e⁻ + Si(NMe2)2 → Si(NMe2)⁺ + NMe2 + 2 e⁻ (X = NMe2, dimethylamido)", "ωB97M-V": 9.83, "PBE0-D3(BJ)": 9.91, "r²SCAN-D4": 9.84, "B2GP-PLYP-D3(BJ)": 9.87, "CCSD(T)": 9.99}, {"member": "e⁻ + Si(NMe2)(OH) → Si(NMe2)⁺ + OH + 2 e⁻ (X = OH, hydroxo)", "ωB97M-V": 11.44, "PBE0-D3(BJ)": 11.48, "r²SCAN-D4": 11.55, "B2GP-PLYP-D3(BJ)": 11.44, "CCSD(T)": 11.54}, {"member": "e⁻ + Si(NMe2)(OMe) → Si(NMe2)⁺ + OCH3 + 2 e⁻ (X = OMe, methoxo)", "ωB97M-V": 10.84, "PBE0-D3(BJ)": 10.86, "r²SCAN-D4": 10.88, "B2GP-PLYP-D3(BJ)": 10.91, "CCSD(T)": 11.02}, {"member": "e⁻ + Si(NMe2)(OEt) → Si(NMe2)⁺ + OEt + 2 e⁻ (X = OEt, ethoxo)", "note": "OEt keeps 1 imaginary mode, of up to 64i cm⁻¹, which pushing the atoms that way didn't remove.", "ωB97M-V": 10.82, "PBE0-D3(BJ)": 10.84, "r²SCAN-D4": 10.86, "B2GP-PLYP-D3(BJ)": 10.91, "CCSD(T)": 11.02}], "agreement": {"margin": 0.05, "all methods": {"on_each_member's_sign": {"agree": 11, "disagree": 0}, "on_each_pair's_order": {"agree": 51, "disagree": 2, "too_close_to_tell": 2}}, "PBE0-D3(BJ) against ωB97M-V": {"on_each_member's_sign": {"agree": 11, "disagree": 0}, "on_each_pair's_order": {"agree": 51, "disagree": 0, "too_close_to_tell": 4}, "mean_difference": 0.108, "mean_absolute_difference_as_percent_of_the_mean_size": 1.0, "mean_absolute_difference_in_changes_between_members_as_percent_of_their_mean_size": 9.3}, "r²SCAN-D4 against ωB97M-V": {"on_each_member's_sign": {"agree": 11, "disagree": 0}, "on_each_pair's_order": {"agree": 52, "disagree": 0, "too_close_to_tell": 3}, "mean_difference": 0.129, "mean_absolute_difference_as_percent_of_the_mean_size": 1.2, "mean_absolute_difference_in_changes_between_members_as_percent_of_their_mean_size": 11.3}, "B2GP-PLYP-D3(BJ) against ωB97M-V": {"on_each_member's_sign": {"agree": 11, "disagree": 0}, "on_each_pair's_order": {"agree": 52, "disagree": 0, "too_close_to_tell": 3}, "mean_difference": 0.0218, "mean_absolute_difference_as_percent_of_the_mean_size": 0.4, "mean_absolute_difference_in_changes_between_members_as_percent_of_their_mean_size": 5.2}, "CCSD(T) against ωB97M-V": {"on_each_member's_sign": {"agree": 11, "disagree": 0}, "on_each_pair's_order": {"agree": 52, "disagree": 0, "too_close_to_tell": 3}, "mean_difference": 0.117, "mean_absolute_difference_as_percent_of_the_mean_size": 1.1, "mean_absolute_difference_in_changes_between_members_as_percent_of_their_mean_size": 4.7}}}, {"quantity": "the threshold at 0 K of dissociative attachment, with the electron on what remains, in eV", "methods_and_checks": ["A threshold is the least energy that an electron has to bring for the parts at rest, with no barrier or resonance calculated, and a negative one means that the step gives out energy. Single points in PySCF, in a triple-zeta basis with diffuse functions (quadruple zeta for CCSD(T)), on ωB97X-D3(BJ) structures, with a shared spin–orbit shift and, unless the value is vertical, zero-point energy. A member may never have been made. Each ion has the lowest form that any start reached. Other isomers weren't searched for, and may lie lower. Thresholds of attachment aren't checked against measurements."], "members": [{"member": "e⁻ + SiH(NMe2) → Si(NMe2)⁻ + H (X = H)", "note": "The singlet of Si(NMe2)⁻ lies too close to its triplet to be sure of its spin.", "ωB97M-V": 3.21, "PBE0-D3(BJ)": 2.81, "r²SCAN-D4": 2.77, "B2GP-PLYP-D3(BJ)": 3.05, "CCSD(T)": 3.08}, {"member": "e⁻ + SiEt(NMe2) → Si(NMe2)⁻ + C2H5 (X = Et)", "note": "The singlet of Si(NMe2)⁻ lies too close to its triplet to be sure of its spin.", "ωB97M-V": 2.88, "PBE0-D3(BJ)": 2.51, "r²SCAN-D4": 2.29, "B2GP-PLYP-D3(BJ)": 2.72, "CCSD(T)": 2.75}, {"member": "e⁻ + SiF(NMe2) → Si(NMe2)⁻ + F (X = F)", "note": "The singlet of Si(NMe2)⁻ lies too close to its triplet to be sure of its spin.", "ωB97M-V": 6.35, "PBE0-D3(BJ)": 5.88, "r²SCAN-D4": 5.92, "B2GP-PLYP-D3(BJ)": 6.21, "CCSD(T)": 6.18}, {"member": "e⁻ + SiCl(NMe2) → Si(NMe2)⁻ + Cl (X = Cl)", "note": "The singlet of Si(NMe2)⁻ lies too close to its triplet to be sure of its spin.", "ωB97M-V": 4.56, "PBE0-D3(BJ)": 4.22, "r²SCAN-D4": 4.17, "B2GP-PLYP-D3(BJ)": 4.38, "CCSD(T)": 4.33}, {"member": "e⁻ + SiBr(NMe2) → Si(NMe2)⁻ + Br (X = Br)", "note": "The singlet of Si(NMe2)⁻ lies too close to its triplet to be sure of its spin.", "ωB97M-V": 3.77, "PBE0-D3(BJ)": 3.56, "r²SCAN-D4": 3.51, "B2GP-PLYP-D3(BJ)": 3.7, "CCSD(T)": 3.62}, {"member": "e⁻ + SiI(NMe2) → Si(NMe2)⁻ + I (X = I)", "note": "The singlet of Si(NMe2)⁻ lies too close to its triplet to be sure of its spin.", "ωB97M-V": 2.96, "PBE0-D3(BJ)": 2.81, "r²SCAN-D4": 2.7, "B2GP-PLYP-D3(BJ)": 2.94, "CCSD(T)": 2.81}, {"member": "e⁻ + Si(NH2)(NMe2) → Si(NMe2)⁻ + NH2 (X = NH2, amido)", "note": "The singlet of Si(NMe2)⁻ lies too close to its triplet to be sure of its spin.", "ωB97M-V": 4.22, "PBE0-D3(BJ)": 3.83, "r²SCAN-D4": 3.68, "B2GP-PLYP-D3(BJ)": 4.07, "CCSD(T)": 4.05}, {"member": "e⁻ + Si(NMe2)2 → Si(NMe2)⁻ + NMe2 (X = NMe2, dimethylamido)", "note": "The singlet of Si(NMe2)⁻ lies too close to its triplet to be sure of its spin.", "ωB97M-V": 3.54, "PBE0-D3(BJ)": 3.14, "r²SCAN-D4": 2.96, "B2GP-PLYP-D3(BJ)": 3.45, "CCSD(T)": 3.45}, {"member": "e⁻ + Si(NMe2)(OH) → Si(NMe2)⁻ + OH (X = OH, hydroxo)", "note": "The singlet of Si(NMe2)⁻ lies too close to its triplet to be sure of its spin.", "ωB97M-V": 5.15, "PBE0-D3(BJ)": 4.71, "r²SCAN-D4": 4.67, "B2GP-PLYP-D3(BJ)": 5.03, "CCSD(T)": 5.0}, {"member": "e⁻ + Si(NMe2)(OMe) → Si(NMe2)⁻ + OCH3 (X = OMe, methoxo)", "note": "The singlet of Si(NMe2)⁻ lies too close to its triplet to be sure of its spin.", "ωB97M-V": 4.55, "PBE0-D3(BJ)": 4.09, "r²SCAN-D4": 4.0, "B2GP-PLYP-D3(BJ)": 4.49, "CCSD(T)": 4.48}, {"member": "e⁻ + Si(NMe2)(OEt) → Si(NMe2)⁻ + OEt (X = OEt, ethoxo)", "note": "The singlet of Si(NMe2)⁻ lies too close to its triplet to be sure of its spin. OEt keeps 1 imaginary mode, of up to 64i cm⁻¹, which pushing the atoms that way didn't remove.", "ωB97M-V": 4.53, "PBE0-D3(BJ)": 4.08, "r²SCAN-D4": 3.99, "B2GP-PLYP-D3(BJ)": 4.49, "CCSD(T)": 4.48}], "agreement": {"margin": 0.05, "all methods": {"on_each_member's_sign": {"agree": 11, "disagree": 0}, "on_each_pair's_order": {"agree": 51, "disagree": 2, "too_close_to_tell": 2}}, "PBE0-D3(BJ) against ωB97M-V": {"on_each_member's_sign": {"agree": 11, "disagree": 0}, "on_each_pair's_order": {"agree": 51, "disagree": 0, "too_close_to_tell": 4}, "mean_difference": -0.371, "mean_absolute_difference_as_percent_of_the_mean_size": 8.9, "mean_absolute_difference_in_changes_between_members_as_percent_of_their_mean_size": 9.4}, "r²SCAN-D4 against ωB97M-V": {"on_each_member's_sign": {"agree": 11, "disagree": 0}, "on_each_pair's_order": {"agree": 52, "disagree": 0, "too_close_to_tell": 3}, "mean_difference": -0.46, "mean_absolute_difference_as_percent_of_the_mean_size": 11.1, "mean_absolute_difference_in_changes_between_members_as_percent_of_their_mean_size": 11.3}, "B2GP-PLYP-D3(BJ) against ωB97M-V": {"on_each_member's_sign": {"agree": 11, "disagree": 0}, "on_each_pair's_order": {"agree": 52, "disagree": 0, "too_close_to_tell": 3}, "mean_difference": -0.108, "mean_absolute_difference_as_percent_of_the_mean_size": 2.6, "mean_absolute_difference_in_changes_between_members_as_percent_of_their_mean_size": 5.4}, "CCSD(T) against ωB97M-V": {"on_each_member's_sign": {"agree": 11, "disagree": 0}, "on_each_pair's_order": {"agree": 52, "disagree": 0, "too_close_to_tell": 3}, "mean_difference": -0.135, "mean_absolute_difference_as_percent_of_the_mean_size": 3.3, "mean_absolute_difference_in_changes_between_members_as_percent_of_their_mean_size": 4.9}}}]}